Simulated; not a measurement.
{"formula": "CsSm(SeO3)2", "space_group": "C2/c", "property": "band gap", "method": {"name": "HSE06, without phonons or spin–orbit coupling", "program": "our DFT code", "known_error": "In our tests on crystals other than halides to which it gave 4 to 6 eV, HSE06 missed 14 measured band gaps by 0.4 eV on average, nearly always too narrow, and 28 edges of absorption by as much, either way."}, "notes": ["HSE06's band edges were sought on its k-mesh, at points where the ground state's bands lie at or near their edges, and where its own levels pointed to a narrower gap. So a place that symmetry doesn't fix is usually taken from those bands, and is only rough.", "Real 4f levels can lie within the gap, and absorb light below it.", "Coordinates of k are in the reciprocal axes of the conventional cell.", "The remaining notes are on the crystal's structure and ground state.", "Sm is calculated as trivalent, with its 4f electrons held in the core, so their moment and levels are left out. Its PAW file is pslibrary's, regenerated with an added f projector that was set by agreement with VASP.", "Sm's empty 4f level may really lie below the conduction band, and narrow the gap."], "structure": {"cell": {"a": 8.904, "b": 10.619, "c": 7.883, "beta": 109.5}, "sites": [["Cs", "4e", 0, 0.1613, 0.25], ["Sm", "4e", 0, 0.5551, 0.25], ["Se", "8f", 0.2096, 0.1214, 0.8052], ["O", "8f", 0.0909, 0.3921, 0.064], ["O", "8f", 0.1796, 0.2755, 0.7522], ["O", "8f", 0.2361, 0.0526, 0.6232]], "relaxed_in": "r²SCAN", "starting_structure": "a calculated one from the Alexandria database"}, "values": {"band_gap_eV": 5.45, "gap_type": "indirect", "valence_top_at": "zone-boundary point k = (0, 1, 0)", "conduction_bottom_at": "near k = (0.33, 0.33, −0.33)", "least_direct_gap_eV": 5.55, "least_direct_gap_at": "zone-boundary point k = (0, 1, 0)"}, "ground_state": {"method": "r²SCAN", "program": "our DFT code", "energy_above_hull_meV_per_atom": 0, "band_gap_eV": 4.48, "magnetic_order_without_4f_moments": "none"}, "run_times": {"this_property": ["Our DFT code, HSE06 single point with band energies (20 atoms, 18 k-points, bands at 5 k-points): 2.5 min on 16 vCPUs (Intel Xeon)."]}}